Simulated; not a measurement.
{"formula": "Ba2Ag3Au4In", "space_group": "P-4m2", "property": "orbital make-up of the electronic states", "method": {"name": "r²SCAN, with Löwdin's projections of the states", "program": "our DFT code", "known_error": "In our tests on 61 crystals, our DFT code and VASP agreed within 0.05 eV on a centre and 1 point on a share nine times in ten, but another choice of orbitals often changes a share by 10 to 60% of itself, and typically moves a centre by 0.1 eV, or by 0.3 for an early metal's d and 0.7 for a metal's p."}, "notes": ["Our DFT code projects the states on free atoms' orbitals, made orthogonal by Löwdin's method, and our own script averages over energy, so counts and shares are approximate.", "A shell's centre is the mean energy of the middle 80% of its filled states, over all its element's atoms, and its marks are the means around their 10% and 90% points. Its count includes its share of the bonds, so a formally empty shell has one too.", "Energies are from the Fermi level, and states are counted down to −12 eV, or −17 for Ba 5p, In 5s and In 5p. A shell may have gaps between its marks, so its centre is a mean and needn't be a level. Weight in a distant band can pull a mark far out, and the centre too.", "Densities of states are of both spins, and are converged to about 5%, except beside narrow peaks and in dips. Those at the Fermi level are averaged over about 0.1 eV, so beside a steep edge they take in its tail.", "The rest of the states lies in shells that aren't named, such as most elements' outer s, or in no orbital, as between the atoms. Most metals' empty p shells aren't projected on, so their neighbours' counts and shares take in part of that weight.", "The empty d shell of Ba is projected on for the shares, and not for the counts.", "The d shell of Ba is wide enough to take in part of the neighbours' states, so its weight at the Fermi level can be too high.", "These states are calculated without spin–orbit coupling, which would split Au 5d, Ba 5p and In 5p."], "structure": {"cell": {"a": 4.781, "c": 11.05}, "sites": [["Ba", "2g", 0, 0.5, 0.2654], ["Ag", "1a", 0, 0, 0], ["Ag", "2g", 0, 0.5, 0.6258], ["Au", "1c", 0.5, 0.5, 0.5], ["Au", "1d", 0, 0, 0.5], ["Au", "2g", 0, 0.5, 0.8703], ["In", "1b", 0.5, 0.5, 0]], "relaxed_in": "r²SCAN", "starting_structure": "a calculated one from the Alexandria database"}, "values": {"filled_shells": {"Ba 5p": {"electrons_per_atom": 6.0, "centre_eV": -13.91, "lower_mark_eV": -14.0, "upper_mark_eV": -13.8}, "Ag 4d": {"electrons_per_atom": 9.9, "centre_eV": -4.68, "lower_mark_eV": -5.7, "upper_mark_eV": -3.2}, "Au 5d": {"electrons_per_atom": 9.8, "centre_eV": -4.36, "lower_mark_eV": -5.6, "upper_mark_eV": -3.1}, "In 5s": {"electrons_per_atom": 1.6, "centre_eV": -5.29, "lower_mark_eV": -7.6, "upper_mark_eV": -1.5}, "In 5p": {"electrons_per_atom": 2.5, "centre_eV": -2.73, "lower_mark_eV": -5.9, "upper_mark_eV": -0.3}}, "states_at_the_fermi_level_per_eV_per_atom": 0.32, "mean_states_per_eV_per_atom_in_ranges_from_the_fermi_level": {"−1.5 to 0 eV": 0.32, "−0.3 to 0 eV": 0.32, "0 to 0.3 eV": 0.37, "0 to 1.5 eV": 0.47}, "shares_at_the_fermi_level_percent": {"Ba 5d": 27, "In 5p": 23, "Au 5d": 7, "Ag 4d": 3, "In 5s": 2, "the rest": 38}, "states_at_the_fermi_level_per_eV_per_atom_of_its_element": {"Ba 5d": 0.42, "Ag 4d": 0.033, "Au 5d": 0.057, "In 5s": 0.054, "In 5p": 0.74}}, "ground_state": {"method": "r²SCAN", "program": "our DFT code", "energy_above_hull_meV_per_atom": 82, "magnetic_order": "none"}, "notes_on_the_results": {"notes": ["Within 1.5 eV of the Fermi level the density of states, per eV and atom and averaged over about 0.1 eV, is highest (0.68) at +1.15 eV. Within 1.5 eV of the Fermi level it is lowest (0.24) at the lower end of that range."]}, "run_times": {"this_property": ["Our DFT code, r²SCAN single point with density of states, 2 runs (10 atoms, 256 k-points, 1,176-point k-mesh for the density of states): 81 to 87 s each on 16 vCPUs (Intel Xeon).", "Of these, the runs added for the analysis of the shells (methods run: r²SCAN) used 23 vCPU-minutes.", "Of these, the runs added for the analysis of the Fermi level (methods run: r²SCAN) used 22 vCPU-minutes.", "A calculation may also rest on runs that weren't added for it."]}}